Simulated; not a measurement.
{"formula": "CsScMo2O8", "space_group": "P-3m1", "property": "band gap", "method": {"name": "HSE06, without phonons or spin–orbit coupling, but for the values that name the coupling", "program": "dft"}, "values": {"band_gap_eV": 5.21, "gap_type": "direct", "valence_top_at": "Γ", "conduction_bottom_at": "Γ", "least_direct_gap_eV": 5.21, "band_gap_with_spin_orbit_eV": 5.19}, "structure": {"cell": {"a": 5.837, "c": 8.083}, "sites": [["Cs", "1a", 0, 0, 0], ["Sc", "1b", 0, 0, 0.5], ["Mo", "2d", "1/3", "2/3", 0.2777], ["O", "2d", "1/3", "2/3", 0.0646], ["O", "6i", 0.1662, 0.8338, 0.3464]], "relaxed_in": "r²SCAN", "starting_structure": "a calculated one from the Materials Cloud three-dimensional crystals database, as copied in the data set Massive Atomic Diversity"}, "ground_state": {"method": "r²SCAN", "program": "dft", "energy_above_hull_meV_per_atom": 0, "band_gap_eV": 4.13, "magnetic_order": "none"}, "notes_on_the_results": {"notes": ["The gap with spin–orbit coupling is HSE06's, less the 0.02 eV that the coupling takes from the gap in r²SCAN on this structure."], "on_the_method": {"known_error": "In our tests on 35 oxides of early transition metals to which it gave over 4 eV, HSE06's gap was always wider than the measured one, mostly an edge of absorption, by 1.0 eV on average."}}, "run_times": {"this_property": ["HSE06 single point with band energies (12 atoms, 36 k-points, bands at 3 k-points): 16 s on 16 vCPUs (AMD EPYC).", "r²SCAN+SOC single point with band energies (12 atoms, 48 k-points, with a search for the band edges over many further k-points): 8 s on 16 vCPUs (AMD EPYC).", "Together these used 6.4 vCPU-minutes.", "Of these, the runs added for a study of the band edges with spin–orbit coupling (methods run: r²SCAN+SOC) used 2.1 vCPU-minutes.", "A calculation may also rest on runs that weren't added for it."]}}